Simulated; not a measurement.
{"formula": "Pd3Au2In2", "space_group": "R-3m", "property": "relaxed structure and formation energy", "method": {"name": "r²SCAN", "program": "dft", "known_error": "On alloys and other crystals with few anions or none in our tests, it missed measured formation enthalpies by 0.05 eV per atom and volumes by 1.5% on average. Its competing phases and elements may have used any of our builds. Put on one zero, their energies agreed within 0.13 meV per atom in nine of ten, but about one magnetic run in fifty ended in another state."}, "notes": ["A learned potential took the relaxation's first steps, and DFT finished it. No distortion of lower symmetry was looked for, except any that an order of spins or orbitals brings, so the crystal may be unstable against one.", "The values with spin–orbit coupling rest on a further run, with no atom moved. All the others leave it out.", "The hull is built from a list of measured and predicted phases of these elements, in the same method. Most of those were relaxed by a learned potential and then loosely by DFT, which in a few left the potential's cell as it was.", "In our tests the cohesive energies of 22 transition metals missed by 0.4 eV per atom on average, and a compound carries its elements' errors in proportion.", "The states at the Fermi level are averaged over about 0.1 eV.", "A label such as Pd1 counts that element's sites, in the structure's order.", "The formation energy is relative to fcc Pd (ferromagnetic in r²SCAN, unlike the real metal; the moments lower that metal by about 10 meV per Pd atom), fcc Au and tetragonal In.", "Our list of phases has no other structure of this formula, so none was compared."], "structure": {"cell": {"a": 4.558, "c": 20.421}, "sites": [["Pd", "3a", 0, 0, 0], ["Pd", "6c", 0, 0, 0.2742], ["Au", "6c", 0, 0, 0.1363], ["In", "6c", 0, 0, 0.409]], "relaxed_in": "r²SCAN", "before_relaxation": {"source": "a calculated one from the Alexandria database", "space_group": "R-3m", "cell": {"a": 4.604, "c": 20.57}, "sites": [["Pd", "3a", 0, 0, 0], ["Pd", "6c", 0, 0, 0.2753], ["Au", "6c", 0, 0, 0.1367], ["In", "6c", 0, 0, 0.4102]]}}, "values": {"formation_energy_eV_per_atom": -0.383, "energy_above_hull_meV_per_atom": 67, "cohesive_energy_eV_per_atom": 3.8, "band_gap_eV": 0.0, "states_at_fermi_level_per_eV_per_atom": 0.31, "unenhanced_sommerfeld_coefficient_mJ_per_K2_per_mol_of_atoms": 0.74, "density_g_per_cm3": 12.79, "volume_Å3_per_atom": 17.49, "magnetic_order": "none", "formation_energy_with_spin_orbit_eV_per_atom": -0.382, "band_gap_with_spin_orbit_eV": 0.0, "states_at_fermi_level_with_spin_orbit_per_eV_per_atom": 0.32, "dimensions_of_bonding": 3, "is_polar": false, "nearest_neighbours_Å": {"Pd–In": 2.65, "Pd–Au": 2.78}, "neighbours": {"Pd1": "2 Au at 2.78 Å, 6 Pd at 2.90 Å and 6 In at 3.05 Å", "Pd2": "4 In (3 at 2.65 and 1 at 2.75 Å), 4 Au (1 at 2.82 and 3 at 3.07 Å) and 3 Pd at 2.90 Å", "Au": "5 Pd (1 at 2.78, 1 at 2.82 and 3 at 3.07 Å), 3 In at 2.91 Å and 3 Au at 2.91 Å", "In": "7 Pd (3 at 2.65, 1 at 2.75 and 3 at 3.05 Å) and 3 Au at 2.91 Å"}, "shortest_distances_of_other_pairs_Å": {"In–In": 3.72}, "lowest_mixture_of_other_formulas": [{"formula": "Pd2AuIn", "space_group": "P4/mmm", "share_of_atoms": 0.857, "formation_energy_eV_per_atom": -0.478, "structure_is_from": "OQMD"}, {"formula": "AuIn", "space_group": "Cmcm", "share_of_atoms": 0.143, "formation_energy_eV_per_atom": -0.28, "structure_is_from": "our own calculations"}], "energy_above_that_mixture_meV_per_atom": 67}, "notes_on_the_results": {"notes": ["No lower state came from starting with parallel spins."]}, "run_times": {"relaxation_and_ground_state": ["The learned potential PET-MAD, first guess at the structure, which DFT may not use (7 atoms): 15 s on 4 vCPUs (AMD EPYC).", "r²SCAN single point, 5 runs (7 atoms): from 8 s (256 k-points, light settings) to 18 s (864 k-points) on 4 vCPUs (AMD EPYC), summing to 61 s.", "r²SCAN relaxation (7 atoms, 320 k-points, 6 steps): 17 s on 4 vCPUs (AMD EPYC).", "r²SCAN relaxation (7 atoms, 864 k-points, 4 steps): 10 s on 16 vCPUs (AMD EPYC).", "r²SCAN single point with band energies (7 atoms, 392 k-points, bands at 213 k-points): 26 s on 4 vCPUs (AMD EPYC).", "r²SCAN single point with density of states (7 atoms, 196 k-points, 1,568-point k-mesh for the density of states): 16 s on 4 vCPUs (AMD EPYC).", "r²SCAN+SOC single point with density of states (7 atoms, 196 k-points, 1,568-point k-mesh for the density of states): 22 s on 16 vCPUs (AMD EPYC).", "Together these used 18 vCPU-minutes."]}}